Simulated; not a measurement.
{"conductor": "Cu (fcc)", "grain_boundary": "asymmetric 49.1° tilt boundary about [111], (0 1 -1)/(-4 5 -1)", "series": ["Asymmetric tilt boundaries about [111] in Cu (fcc)", "The asymmetric 49.1° tilt boundary about [111], (0 1 -1)/(-4 5 -1) in cubic conductors"], "method_of_the_energies": "Plane-wave PAW DFT in our DFT code, at 0 K, without vibrations or spin–orbit coupling. The periodic cell has 214 atoms, and two boundaries about 15 Å apart, which an inversion makes alike. r²SCAN relaxed its atoms (to 0.015 eV/Å, on a coarser mesh, and without the program's test for saddles) and its third vector. The energies are single points on a mesh of 112 k-points in the whole zone, in 2 layers along the normal, with a Gaussian smearing of 0.15 eV extrapolated to none, and with the search for lower electronic states on. Those in PBEsol and RPBE are on r²SCAN's structures, scaled evenly to each method's own bulk volume. The plane waves fade out smoothly around 450 eV in r²SCAN, 450 eV in PBEsol and 450 eV in RPBE. The boundary's energy is the excess over the perfect crystal, strained as each grain is, on the same k-points in the plane, so that much of their error cancels.", "method_of_the_resistance": "Landauer transmission at zero bias between two semi-infinite perfect crystals, from plane-wave PAW DFT in our DFT code, in r²SCAN, PBEsol and LAK (the meta-GGA of Lebeda, Aschebrock and Kümmel), all on one structure. The junction's potential comes from a slab of 323 atoms, with about 15 Å or more of each crystal, k-points that span 38 Å or more, a Gaussian smearing of 0.1 eV and no search for lower electronic states. Each crystal's potential comes from a bulk run of its own. The plane waves fade out smoothly around 450 eV in r²SCAN, 360 eV in PBEsol and 570 eV in LAK. The conductance per area, G, is averaged over the electrons' energies at 300 K, with the atoms at rest, and is summed over 66 inequivalent k-points in r²SCAN, on a fixed mesh of 16×8. With G₁ and G₂ the perfect crystals' ballistic conductances, the specific resistance is 1/G − (1/G₁ + 1/G₂)/2, a formula that takes the arriving electrons' directions to be randomised. 1 fΩ m² is 10⁻¹⁵ Ω m². The junction is one boundary of the periodic cell, cut midway to the next on each side, and not relaxed again. The program's second, refined self-consistent run was left out.", "structure_found_by": "Learned potentials only proposed the structures. 2 independent searches, and one more from their best, made 2,301 trials on the learned NEP89 and PET-MAD-XS, many with annealing, that varied the grains' slide and the boundary's number of atoms. The learned PET-MAD ranked the best. r²SCAN relaxed 5 candidates, and this is the lowest that ended soundly, as the relaxation's mesh ranked them. No larger repeat was tried, and the search kept the boundary to a layer about 10 Å thick.", "tests": "These tests began from our usual meshes, which have a single layer of k-points along the normal. We tested one randomly drawn high-angle boundary in each of nine conductors, in r²SCAN. Grains about 1.7 times as thick changed the energy by at most 3%. Outside MoSi2, they changed the resistance by 4% in Cu and by under 2% in the rest. In six, 18 Å of each crystal in place of 11, and a finer sum over k-points, each changed the resistance by under 1%. MoSi2's changed by 7% with a longer slab and by 2% with a finer sum. Searches twice as long, from other seeds, changed the energy by at most 1.9% for eight boundaries in elemental metals and eight in compounds, but two of their resistances by 5 and 9%. For one boundary each in CoAl, RhAl, IrAl, NiSi and NiSi2, 22 Å of each crystal in place of 15 changed the resistance by at most 0.4%, though a crystal's potential had strayed by up to 0.5 eV. On 15 ordered grain boundaries in 11 conductors, 25 Å of each crystal in the slab changed the resistance by at most 0.5%. As a second code, SIESTA with TBtrans repeated 21 of our smaller general boundaries and faults in PBEsol, on the same structures and by the same formula. Of those, 9 had guests, and all were drawn at random. Our DFT code's whole resistance differed from SIESTA's by a median 0.9%, and by at most 19%.", "lab_check": "This method missed its lab check. As a share of what measured polycrystals show for each boundary crossed, which is itself uncertain by up to twofold, the median resistance of three to five clean general boundaries was about 110% in Al, 30% in Cu and 30% in Ni. Against less certain measurements it was about 110% in Ag, 50% in Au and 90% in Mo. In Zn the search gave too few boundaries to compare. Earlier studies by this method missed too, as real boundaries in bulk metals resisted more than the calculated ones. These energies haven't been compared with measurements.", "geometry": {"chosen": "As one of a series of tilts about [111], with unlike planes on the two sides.", "lower grain": {"plane": "(0 1 -1)", "along_x": "[-1 -1 -1]"}, "upper grain": {"plane": "(-4 5 -1)", "along_x": "[-1 -1 -1]"}, "disorientation_deg": 49.1, "that_smallest_equivalent_rotation's_axis_from_the_boundary's_normal_deg": 90, "within_Brandon's_limit_of": "Σ19, at 2.3° from it", "largest_strain_of_either_grain_in_the_plane_percent": 0.92, "r²SCAN_lattice_constants_A": [3.576, 3.576, 3.576]}, "energy_J_m2": {"r²SCAN": 0.97, "PBEsol": 1.01, "RPBE": 0.79}, "resistance": {"r²SCAN": {"specific_resistance_fOhm_m2": 0.196, "conductance_per_fOhm_m2": 0.9502, "perfect_crystal's_ballistic_conductance_per_fOhm_m2": {"lower grain": 1.17, "upper grain": 1.16}, "percent_of_channels_reflected": {"lower grain": 18.9, "upper grain": 18.4}, "percent_that_must_reflect_for_want_of_a_channel_at_the_same_wavevector_of_this_cell": {"lower grain": 3.0, "upper grain": 3.0}, "change_in_the_resistance_on_every_other_k_point_percent": 0.5}, "PBEsol": {"specific_resistance_fOhm_m2": 0.196, "conductance_per_fOhm_m2": 0.9511, "perfect_crystal's_ballistic_conductance_per_fOhm_m2": {"lower grain": 1.17, "upper grain": 1.17}, "percent_of_channels_reflected": {"lower grain": 19.0, "upper grain": 18.4}, "percent_that_must_reflect_for_want_of_a_channel_at_the_same_wavevector_of_this_cell": {"lower grain": 3.0, "upper grain": 3.0}, "change_in_the_resistance_on_every_other_k_point_percent": 0.6}, "LAK": {"specific_resistance_fOhm_m2": 0.203, "conductance_per_fOhm_m2": 0.943, "perfect_crystal's_ballistic_conductance_per_fOhm_m2": {"lower grain": 1.17, "upper grain": 1.16}, "percent_of_channels_reflected": {"lower grain": 19.4, "upper grain": 18.9}, "percent_that_must_reflect_for_want_of_a_channel_at_the_same_wavevector_of_this_cell": {"lower grain": 3.0, "upper grain": 2.0}, "change_in_the_resistance_on_every_other_k_point_percent": 1.2}}, "its_range_across_methods_as_percent_of_their_mean": 3.4, "resistivity_that_one_such_boundary_across_a_line_every_10_nm_would_add_uOhm_cm": {"r²SCAN": 1.96, "PBEsol": 1.96, "LAK": 2.03}, "resistance_over_that_of_a_wall_that_scatters_every_electron_at_random": {"r²SCAN": 0.23, "PBEsol": 0.23, "LAK": 0.24}, "another_form_of_this_boundary": {"about": "In r²SCAN, the highest form on which one of the searches ended, as the relaxation's mesh ranked them.", "energy_J_m2": 0.98, "specific_resistance_fOhm_m2": 0.255}, "the_boundary": {"about": "In r²SCAN, against the perfect crystal with as many atoms. An atom is disturbed if its dozen or so nearest neighbours lie, as a root mean square, over 0.25 Å from their places on either side.", "repeat's_area_A2": 82.1, "excess_volume_A3_per_A2": 0.22, "disturbed_atoms_per_nm2": 41.4, "thickness_of_their_layer_A": 6.2, "change_in_pairs_within_3.05_A_per_nm2": {"Cu–Cu": -15.8}, "shortest_distances_A": {"Cu–Cu": {"here": 2.29, "in_the_bulk": 2.53}}, "roomiest_hole's_distance_to_its_atoms_A": {"here": 1.93, "in_the_bulk": 1.79}}, "structure": {"repeat_in_the_plane_A": [[6.1932, 0.0, 0.0], [0.0, 13.2583, 0.0]], "lower_crystal": {"fills_the_heights_below_A": 0.0, "vectors_A": [[-2.0644, 1.4731, 0.0], [-2.0644, -2.9463, 0.0], [2.0644, 0.7366, 1.2592]], "atoms_A": [["Cu", 2.064, 4.051, -0.63]]}, "atoms_between_A": [["Cu", 4.146, 9.21, 0.554], ["Cu", 4.114, 4.788, 0.601], ["Cu", 2.063, 1.84, 0.606], ["Cu", 0.01, 7.731, 0.607], ["Cu", 0.01, 12.151, 0.617], ["Cu", 4.123, 0.381, 0.646], ["Cu", 2.089, 10.668, 0.651], ["Cu", 6.177, 3.319, 0.671], ["Cu", 2.044, 6.251, 0.705], ["Cu", 4.121, 6.984, 1.799], ["Cu", 0.05, 9.942, 1.829], ["Cu", -0.007, 1.108, 1.853], ["Cu", 2.075, 12.883, 1.872], ["Cu", 4.123, 2.595, 1.894], ["Cu", 4.145, 11.453, 1.912], ["Cu", 6.162, 5.516, 1.942], ["Cu", 2.03, 4.053, 1.956], ["Cu", 2.075, 8.428, 1.962], ["Cu", 4.176, 9.228, 2.97], ["Cu", 2.063, 1.865, 3.08], ["Cu", 0.017, 12.137, 3.092], ["Cu", 0.017, 7.734, 3.13], ["Cu", 4.067, 4.785, 3.13], ["Cu", 4.118, 0.427, 3.202], ["Cu", 2.142, 10.628, 3.206], ["Cu", 6.153, 3.323, 3.218], ["Cu", 1.989, 6.177, 3.322], ["Cu", 4.096, 7.048, 4.212], ["Cu", 0.009, 1.068, 4.274], ["Cu", 0.057, 9.989, 4.321], ["Cu", 2.092, 12.83, 4.346], ["Cu", 4.138, 2.688, 4.492], ["Cu", 4.164, 11.556, 4.508], ["Cu", 6.065, 5.513, 4.521], ["Cu", 2.004, 8.343, 4.606], ["Cu", 1.85, 3.994, 4.623], ["Cu", 4.123, 9.311, 5.287], ["Cu", 2.116, 1.727, 5.46], ["Cu", 3.803, 5.028, 5.57], ["Cu", 0.016, 12.302, 5.585], ["Cu", 6.03, 7.806, 5.627], ["Cu", 2.058, 10.611, 5.772], ["Cu", 4.23, 0.551, 5.921], ["Cu", 6.061, 2.45, 6.156], ["Cu", 1.602, 6.046, 6.313], ["Cu", 3.68, 7.325, 6.569], ["Cu", 5.936, 10.286, 6.742], ["Cu", 2.058, 12.839, 6.798], ["Cu", 5.811, 4.677, 6.894], ["Cu", 3.754, 3.017, 7.022], ["Cu", 1.56, 8.427, 7.325], ["Cu", 3.696, 9.634, 7.511], ["Cu", 5.976, 0.267, 7.713], ["Cu", 1.714, 1.78, 7.73], ["Cu", 4.036, 11.989, 7.838], ["Cu", 5.793, 6.904, 7.84], ["Cu", 3.716, 5.399, 8.034], ["Cu", 1.646, 4.122, 8.161], ["Cu", 1.698, 10.757, 8.297], ["Cu", 5.779, 2.671, 8.585], ["Cu", 3.824, 1.092, 8.713], ["Cu", 5.809, 9.178, 8.786], ["Cu", 3.744, 7.758, 8.995], ["Cu", 1.675, 6.438, 9.043], ["Cu", 1.757, 13.034, 9.22], ["Cu", 5.864, 11.598, 9.403], ["Cu", 5.789, 4.981, 9.425], ["Cu", 3.687, 3.498, 9.609], ["Cu", 3.767, 10.221, 9.81], ["Cu", 1.713, 8.784, 9.969], ["Cu", 1.661, 2.166, 10.05], ["Cu", 5.826, 0.719, 10.219], ["Cu", 5.835, 7.301, 10.336], ["Cu", 3.789, 12.551, 10.506], ["Cu", 3.733, 5.874, 10.54], ["Cu", 1.655, 4.525, 10.752], ["Cu", 1.694, 11.134, 10.844], ["Cu", 5.767, 3.089, 11.079], ["Cu", 5.835, 9.711, 11.164], ["Cu", 3.739, 1.64, 11.311], ["Cu", 3.766, 8.281, 11.418], ["Cu", 1.7, 6.867, 11.626], ["Cu", 1.683, 0.236, 11.665], ["Cu", 5.812, 12.08, 11.918], ["Cu", 5.797, 5.426, 11.941], ["Cu", 3.709, 4.005, 12.165], ["Cu", 3.751, 10.661, 12.248], ["Cu", 1.65, 2.615, 12.474], ["Cu", 1.698, 9.224, 12.498], ["Cu", 5.788, 1.185, 12.735], ["Cu", 5.826, 7.798, 12.792], ["Cu", 3.734, 13.019, 13.02], ["Cu", 3.742, 6.378, 13.04], ["Cu", 1.66, 4.971, 13.287], ["Cu", 1.672, 11.595, 13.331], ["Cu", 5.772, 3.545, 13.585], ["Cu", 5.812, 10.173, 13.618], ["Cu", 3.712, 2.122, 13.833], ["Cu", 3.751, 8.749, 13.899], ["Cu", 1.652, 0.706, 14.137], ["Cu", 1.685, 7.324, 14.149], ["Cu", 5.79, 12.542, 14.412], ["Cu", 5.793, 5.907, 14.433], ["Cu", 3.71, 4.489, 14.681], ["Cu", 3.733, 11.119, 14.723], ["Cu", 1.639, 3.075, 14.956], ["Cu", 1.678, 9.691, 14.994]], "upper_crystal": {"fills_the_heights_above_A": 15.116, "vectors_A": [[-6.1932, 0.0, 0.0], [0.0, -6.6292, 0.0], [-2.0658, -1.421, 0.2771]], "atoms_A": [["Cu", 1.659, 9.696, 14.977]]}}, "notes_on_the_results": {"doubts": ["In r²SCAN another form, within 0.01 J/m² of this one, resists 30% more."]}, "run_times": ["r²SCAN relaxation of the bulk, in our DFT code (1 atoms): 6 s on 16 vCPUs (AMD EPYC).", "r²SCAN relaxation of the two strained crystals, in our DFT code (1 atoms): 31 s on one H200.", "search for the boundary's low forms, on the learned potentials NEP89, PET-MAD-XS and PET-MAD, 3 runs: 1,880 to 2,093 s each on 32 vCPUs (AMD EPYC, Intel Xeon).", "r²SCAN relaxation of a form of the boundary, in our DFT code, 5 runs (214 to 221 atoms): 36 to 60 s each on one H100.", "r²SCAN single points of the grains' perfect crystals, in our DFT code (1 atoms): 17 s on 16 vCPUs (Intel Xeon).", "r²SCAN single point of the bicrystal, in our DFT code, 2 runs (214 to 221 atoms): 107 to 110 s each on one H100.", "r²SCAN single points of the grains' perfect crystals, in our DFT code (1 atoms): 15 s on one H100.", "PBEsol relaxation of the bulk, in our DFT code (1 atoms): 6 s on 16 vCPUs (AMD EPYC).", "PBEsol single point of the bicrystal, in our DFT code (214 atoms): 79 s on one H100.", "PBEsol single points of the grains' perfect crystals, in our DFT code (1 atoms): 14 s on one H100.", "RPBE relaxation of the bulk, in our DFT code (1 atoms): 6 s on 16 vCPUs (AMD EPYC).", "RPBE single point of the bicrystal, in our DFT code (214 atoms): 248 s on one H100.", "RPBE single points of the grains' perfect crystals, in our DFT code (1 atoms): 14 s on one H100.", "r²SCAN transmission in our DFT code, 2 runs (323 to 332 atoms): 151 to 163 s each on one H100.", "PBEsol transmission in our DFT code (323 atoms): 136 s on one H100.", "LAK transmission in our DFT code (323 atoms): 204 s on one H100."]}